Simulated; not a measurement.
{"formula": "YCu4Ge2", "space_group": "P4_2/mnm", "property": "plasma frequency and Fermi velocity", "method": {"name": "r²SCAN", "program": "The DFT code and BoltzTraP2 26.3.1", "known_error": "In our tests on 28 metals, its plasma frequencies missed the measured ones by 13% in the median and were mostly too high, most of all in the magnets Fe and FeSn, at 1.7 and 2.6 times the measured."}, "notes": ["BoltzTraP2 interpolated the bands from 1650 irreducible k-points. The sums over the Fermi surface are at 300 K, without spin–orbit coupling. The plasma frequency is Drude's, unscreened. All electrons are taken to have one mean free path λ, which isn't calculated. Correlations that make electrons heavier are left out."], "values": {"plasma_frequency_eV": 4.0, "rms_fermi_velocity_1e5_m_per_s": 5.13, "resistivity_times_mean_free_path_1e-16_ohm_m2": 16.9, "lowest_plasma_frequency_eV": 3.28, "highest_plasma_frequency_eV": 5.14, "resistivity_times_mean_free_path_along_best_axis_1e-16_ohm_m2": 10.9, "resistivity_times_mean_free_path_along_worst_axis_1e-16_ohm_m2": 23.3}, "structure": {"cell": {"a": 7.351, "c": 3.908}, "sites": [["Y", "2a", 0, 0, 0], ["Cu", "8i", 0.1512, 0.5901, 0], ["Ge", "4f", 0.284, 0.284, 0]], "relaxed_in": "r²SCAN", "starting_structure": "a calculated one from the Alexandria database"}, "ground_state": {"method": "r²SCAN", "program": "dft", "energy_above_hull_meV_per_atom": 42, "magnetic_order": "none"}, "notes_on_the_results": {"notes": ["The plasma frequency is 3.28 eV in the ab plane and 5.14 along c, with a root mean square of 4.00. On their own k-mesh, these sums have 0.35 states per eV and atom at the Fermi level.", "The resistivity times λ is 23.3 × 10⁻¹⁶ Ω m² in the ab plane and 10.9 along c, with a harmonic mean of 16.9."]}, "run_times": {"this_property": ["r²SCAN single point with band energies (14 atoms, 216 k-points, bands at 48 k-points): 25 s on 4 vCPUs (AMD EPYC).", "r²SCAN single point with band energies, 10 runs (14 atoms, 216 k-points): from 11 s (bands at 110 k-points) to 30 s (bands at 320 k-points) on 16 vCPUs (AMD EPYC), summing to 3.8 min.", "BoltzTraP2, band interpolation and Boltzmann transport, 5 runs (14 atoms): from 3 s (7 bands, 48 irreducible k-points) to 27 s (7 bands, 1,650 irreducible k-points) on 4 vCPUs (AMD EPYC), summing to 47 s.", "Together these used 65 vCPU-minutes."]}}